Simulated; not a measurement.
{"formula": "Zr6MnSb2", "space_group": "P-62m", "property": "magnetic ground state among collinear orders", "method": {"name": "r²SCAN", "program": "dft", "known_error": "On metals of V to Ni other than oxides and halides in our tests, it told rightly whether a magnet has a net moment or is an antiferromagnet in 82 of 96, made strong magnets' net moments 14% too large on average, and gave moments to 13 of 22 that have no magnetic order. Its competing phases and elements may have used one too. Put on one zero, their energies agreed within 0.13 meV per atom in nine of ten, but about one magnetic run in fifty ended in another state."}, "notes": ["The moments are spins alone, and a site's is that within a sphere whose radius is about 0.4 of its atom's shortest bond.", "A label such as Zr1 counts that element's sites, in the structure's order.", "The values with spin–orbit coupling rest on a further run, with no atom moved and the spins started along c. All the others leave it out.", "Plain r²SCAN's moments in the antiferromagnetic metals that we tested were about right where the measured ones are large, but 1 to 2 μB too high where those are about 2 μB or less. Plain r²SCAN also gives moments, small or large, to many metals that have no magnetic order."], "caution": "Some of these results are doubtful; see the notes after them.", "structure": {"cell": {"a": 7.754, "c": 3.773}, "sites": [["Zr", "3f", 0.4022, 0, 0], ["Zr", "3g", 0.7575, 0, 0.5], ["Mn", "1a", 0, 0, 0], ["Sb", "2d", "1/3", "2/3", 0.5]], "relaxed_in": "r²SCAN", "starting_structure": "a calculated one from the Open Quantum Materials Database"}, "values": {"magnetic_order": "antiferromagnetic", "kind_of_order_is_decided_in_this_method": true, "net_moment_μB_per_formula_unit": 0.0, "site_moments_μB": {"Zr1": [0.04, -0.04, 0.0], "Zr2": [0.08, -0.08], "Mn": [2.96, -2.96]}, "with_spin_orbit": {"sizes_of_spin_moments_μB": {"Mn": 2.95}}, "without_it_on_the_same_k_points": {"sizes_of_spin_moments_μB": {"Mn": 2.96}}, "list_of_orders": [{"order": "the ground state's order (spins opposed in none of the Mn–Mn pairs at 3.80 Å and 2/3 at 7.74 Å)", "energy_meV_per_magnetic_atom": -1.5}, {"order": "spins opposed in none of the Mn–Mn pairs at 3.80 Å and 1/3 at 7.74 Å", "energy_meV_per_magnetic_atom": -1.2}, {"order": "parallel spins", "energy_meV_per_magnetic_atom": 0}, {"order": "spins opposed in half of the Mn–Mn pairs at 3.80 Å and none at 7.74 Å", "energy_meV_per_magnetic_atom": 66}, {"order": "spins opposed in all of the Mn–Mn pairs at 3.80 Å and none at 7.74 Å", "energy_meV_per_magnetic_atom": 139}]}, "ground_state": {"method": "r²SCAN", "program": "dft", "energy_above_hull_meV_per_atom": 0}, "notes_on_the_results": {"notes": ["By their coarse meshes of k-points, the list's energies can be several meV off.", "Spins are parallel out to 7.55 Å, and opposed in 2/3 of the Mn–Mn pairs at 7.75 Å and in 2/3 at 8.62 Å. The spins form alternating (100) layers, 6.7 Å apart.", "This is the lowest state found from seven collinear starts. The list's distances and energies, per Mn, are from rougher runs with fewer k-points, on the structure relaxed from parallel spins. With the two compared states relaxed and with the full k-points, this state lies 11.7 meV per Mn below parallel spins. The list leaves out further states, from +173 up."]}}